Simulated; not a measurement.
{"formula": "ZnH2C4O4", "space_group": "C2/c", "property": "spin–orbit splittings at the band edges", "method": {"name": "r²SCAN with spin–orbit coupling", "program": "dft", "known_error": "In our tests on 11 semiconductors with no atom heavier than tellurium, r²SCAN's split-off energies were typically 5% under the measured ones (in Carrier and Wei, arXiv:cond-mat/0403409), while its gaps are usually too narrow, and its spin splittings have had only one test against measurement (Sakano et al., arXiv:1205.3005)."}, "notes": ["The bands, and so the gap, were made self-consistent with spin–orbit coupling, with no atom moved.", "The crystal has an inversion, which with time reversal keeps every level twofold, so no band's spins are split.", "Coordinates of k are in the reciprocal axes of the conventional cell.", "The remaining notes are on the crystal's structure and ground state.", "The gap in r²SCAN is typically 20 to 30% too narrow, by our tests."], "values": {"r²SCAN_gap_without_the_coupling_eV": 3.48, "r²SCAN_gap_with_the_coupling_eV": 3.48, "valence_top_at": "zone-boundary point k = (0.5, 0.5, 0)", "conduction_bottom_at": "zone-boundary point k = (0.5, 0.5, −0.5)", "valence_spin_splitting_meV": 0, "valence_spin_splitting_coefficient_α_eV_Å": 0, "conduction_spin_splitting_meV": 0, "conduction_spin_splitting_coefficient_α_eV_Å": 0}, "structure": {"cell": {"a": 8.241, "b": 5.296, "c": 11.351, "beta": 104.6}, "sites": [["Zn", "4e", 0, 0.1531, 0.25], ["H", "8f", 0.0827, 0.3042, 0.031], ["C", "8f", 0.2007, 0.2109, 0.0348], ["C", "8f", 0.2486, 0.0019, 0.6216], ["O", "8f", 0.1193, 0.3775, 0.3791], ["O", "8f", 0.1569, 0.0577, 0.6922]], "relaxed_in": "r²SCAN", "starting_structure": "a measured one from the Crystallography Open Database"}, "ground_state": {"method": "r²SCAN", "program": "dft", "energy_above_hull_meV_per_atom": 189, "magnetic_order": "none"}, "notes_on_the_results": {"notes": ["Without the coupling, neither edge is a threefold level that lies clear of the other bands, so no split-off energy is given."]}, "run_times": {"this_property": ["r²SCAN+SOC single point with band energies (22 atoms, 36 k-points, with a search for the band edges over many further k-points): 18 s on 16 vCPUs (AMD EPYC)."]}}